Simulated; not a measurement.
{"formula": "K3UI2Cl6", "space_group": "C2/m", "property": "effective masses", "method": {"name": "r²SCAN+U without spin–orbit coupling or phonons, as the bare bands' conductivity masses, averaged over each edge's carriers at 300 K", "program": "The DFT code and BoltzTraP2 26.3.1"}, "notes": ["A carrier's mass is the harmonic mean over directions.", "The distance to the next band is the least at one k-point, among the states within 0.1 eV of the edge.", "A density-of-states mass is that of one band with both spins which would hold as many carriers.", "The moments are held in their order, which a real crystal may have lost at 300 K. Another order, even of nearly the same energy, can halve or double a heavy mass.", "Values are capped at 50 mₑ. A heavier mass is only rough, and the interpolation's noise can make it far too light.", "These masses can depend strongly on the U, and with the same U two codes differed by a quarter in one of our tests. Real carriers in such a crystal may hop as small polarons, which are left out.", "In reality an actinide's 5f bands are much changed by spin–orbit coupling and by correlation, which are left out, so the figures for any edge that is made of them are only a rough guide.", "Coordinates of k are in the reciprocal axes of the conventional cell.", "The remaining notes are on the crystal's structure and ground state.", "The ground state's moments on uranium are the spins alone, without the orbital moments that spin–orbit coupling brings. The real moments on uranium, and their order, may be quite different, or they may vanish.", "The ground state's two gaps alone don't show whether spin–orbit coupling has inverted the bands.", "In our tests on UO₂, CeO₂ and CeF₃, the gap in r²SCAN+U was about 1 to 3 eV too narrow (against the measured gaps in Chen and Kaltsoyannis, J. Phys. Chem. C 126, 11426, 2022; Lukens et al., Chemical Science, 2023; and Itoh et al., Journal of Luminescence, 2009).", "With spin–orbit coupling a gap in r²SCAN+U is usually too narrow, unless the bands are inverted, so it needn't be nearer the real one than the gap without.", "r²SCAN+U can choose the wrong magnetic order, or give one to a crystal that really has none."], "caution": "Some of these results are doubtful; see the notes after them.", "structure": {"cell": {"a": 17.1, "b": 9.001, "c": 5.827, "beta": 90.48}, "sites": [["K", "2a", 0, 0, 0], ["K", "4f", 0.25, 0.25, 0.5], ["U", "2d", 0, 0.5, 0.5], ["I", "4i", 0.195, 0, 0.915], ["Cl", "4i", 0.3776, 0, 0.2545], ["Cl", "8j", 0.0646, 0.2965, 0.2627]], "relaxed_in": "r²SCAN+U (U = 1 eV on uranium)", "starting_structure": "a calculated one from the Alexandria database"}, "values": {"electron_mass_mₑ": "over 50", "electron_masses_by_direction_mₑ": {"at 6° from the normal to the bc plane": "over 50", "across that direction": "over 50"}, "electron_density_of_states_mass_mₑ": 13, "effective_density_of_conduction_states_at_300_K_per_cm3": 1.2e+21, "conduction_bottom_at": "zone-boundary point k = (1, 0, 0)", "distance_to_the_next_conduction_band_of_its_spin_eV": 0.0, "distance_to_the_conduction_bottom_of_the_other_spin_eV": 0.51, "hole_mass_mₑ": 5.4, "hole_masses_by_direction_mₑ": {"along b": 2.3, "along c": 8.5, "along a": "over 50"}, "hole_density_of_states_mass_mₑ": 5.9, "effective_density_of_valence_states_at_300_K_per_cm3": 3.6e+20, "valence_top_at": "Γ", "distance_to_the_next_valence_band_of_its_spin_eV": 0.05, "distance_to_the_valence_top_of_the_other_spin_eV": 0.0}, "ground_state": {"method": "r²SCAN+U", "program": "dft", "energy_above_hull_meV_per_atom": 88, "magnetic_order": "ferromagnetic", "kind_of_order_is_decided_in_this_method": false}, "notes_on_the_results": {"notes": ["Electrons, whose edge lies at the zone-boundary point k = (1, 0, 0): 50 mₑ at 6° from the normal to the bc plane and 110 across that direction, with a harmonic mean of 80. Their density-of-states mass, that of one band with both spins which would hold as many carriers as all their valleys do, is 13.1 mₑ. At the edge's own wavevector, the next band of its spin lies 0.07 eV higher. Among the states within 0.1 eV of the edge, that vertical distance falls to zero. The other spin's edge lies about 0.51 eV higher.", "The valence band comes within 0.02 eV of its top at the zone-boundary point k = (1, 0, 0) too.", "Holes, whose edge lies at Γ: 2.33 mₑ along b, 8.48 along c and 110 along a, with a harmonic mean of 5.40. Their band comes within 0.02 eV of that edge at the zone-boundary point k = (1, 0, 0), where the gap counts as direct. Their density-of-states mass, that of one band with both spins which would hold as many carriers as all their valleys do, is 5.88 mₑ. At the edge's own wavevector, the next band of its spin lies 0.18 eV lower. Among the states within 0.1 eV of the edge, that vertical distance falls to about 0.05 eV. The other spin's edge lies at about the same level.", "The gap of these bands, 0.89 eV, is well under HSE06's, 1.67, so their edges may be other states than the real ones, or have other shapes.", "The remaining notes are on the crystal's structure and ground state.", "The magnetic order is undecided, since the lowest states are too close to rank with confidence."], "on_the_method": {"known_error": "We have no test on magnets or on bands as narrow as its electrons' and holes', whose masses depend strongly on the functional and the U, and whose real carriers often hop as small polarons."}}, "run_times": {"this_property": ["r²SCAN+U single point with band energies, 6 runs (12 atoms, 98 k-points, spin-polarised): from 40 s (bands at 26 k-points) to 2.8 min (bands at 320 k-points) on 16 vCPUs, summing to 8.3 min.", "BoltzTraP2, band interpolation and Boltzmann transport (12 atoms, 16 bands, 254 irreducible k-points): 5 s on 4 vCPUs (AMD EPYC).", "Together these used 2.2 vCPU-hours."]}}